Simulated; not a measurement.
{"formula": "Mn3C2", "space_group": "R-3c", "property": "optical response and colour of a metal", "method": {"name": "r²SCAN", "program": "dft", "known_error": "In our tests on 21 metals, its reflectance near 633 nm missed the measured one by 4 percentage points in the median, but by 19 to 28 in copper, TiN and AuAl₂, and in an earlier test by 38 in VN."}, "notes": ["The spectrum is that of independent particles, without local fields or spin–orbit coupling. The free electrons' damping isn't calculated, but taken as 0.1 eV. The transitions between bands are smeared by 0.1 eV, and their lifetimes, which would smooth peaks and dips, are left out.", "A reflectance is a flat surface's at normal incidence, and the colour is that of its mirror reflection in daylight. They and ε are means over polarisations. The film is free-standing and has that mean ε, and the sunlight is AM1.5G. The sphere is far smaller than the wavelength, and a value for a range is a mean over photon energy.", "These are the figures of the magnetic order that is given, and can change much with that order. The plasma energy and colour can be far off if the moments are false.", "The lowest plasmon is taken as the first energy at which ε₁ rises through zero with an ε₂ under 2, or under 5 if that zero is sharp. The strongest peak of energy loss can lie far higher. Over 8 eV ε₁ often grazes zero, so the plasmon can be many eV wide, and another zero could have counted. Its energy hasn't been tested against measurement.", "The remaining notes are on the crystal's structure and ground state.", "r²SCAN can give a metal moments that are too large, or that the real one lacks, and can choose the wrong order."], "structure": {"cell": {"a": 4.987, "c": 13.293}, "sites": [["Mn", "18e", 0.3176, 0, 0.25], ["C", "12c", 0, 0, 0.1543]], "relaxed_in": "r²SCAN", "starting_structure": "a calculated one from the Alexandria database"}, "values": {"unscreened_plasma_energy_of_free_electrons_eV": 3.28, "least_unscreened_plasma_energy_over_polarisations_eV": 2.86, "polarisation_of_plasmon_and_onset": "along c", "lowest_plasmon_eV": 12.85, "interband_onset_eV": null, "reflectance_percent": {"450 nm": 51, "550 nm": 53, "633 nm": 53, "650 nm": 53}, "permittivity_at_633_nm": {"ε1": 5.8, "ε2": 24}, "interband_ε2": {"0.5 eV": 33, "0.75 eV": 29, "1 eV": 28, "1.25 eV": 31, "1.5 eV": 27, "2 eV": 24, "3 eV": 14, "5 eV": 12}, "colour_CIELAB": {"L*": 78, "a*": 0, "b*": 2, "C*": 2}, "sunlight_absorbed_by_an_opaque_piece_percent": 46, "daylight_through_a_10_nm_film_percent": 21, "width_of_hyperbolic_range_eV": 0.0, "absorption_of_a_small_sphere_in_water_um2_per_um3": {"400 to 700 nm": 13, "700 to 1350 nm": 4.3}, "mean_interband_ε2_from_800_to_2500_nm": 29}, "ground_state": {"method": "r²SCAN", "program": "dft", "energy_above_hull_meV_per_atom": 61, "magnetic_order": "ferromagnetic"}, "notes_on_the_results": {"notes": ["The free electrons' plasma energy is 3.28 eV (2.9 across c and 4.0 along c). The plasmon is given for light polarised along c, where the crystal conducts best. That polarisation's ε₁ first rises through zero at 0.79 eV, but with an ε₂ of 34 that is too damped to count as a plasmon. The lowest zero that is sharp, or has little loss, is the plasmon at 12.85 eV.", "Up to 8 eV, the mean ε₂ of the transitions between bands has a local peak of 14 at 5.3 eV. For light polarised along c, the ε₂ of the transitions between bands is already over 1 at 0.3 eV, the lowest energy that is looked at, so no onset is given. A clear window, in which it stays under 1 just above the plasmon, is looked for only where the plasmon lies under 5 eV.", "At 633 nm, depending on the polarisation, it reflects 52% across c and 55% along c, a contrast of 3 points.", "The absorption of a small sphere of it in water has no strong, clear peak between 0.5 and 5 eV, but rises to 35 μm² per μm³ by 5 eV. The sphere's plasmon needs ε₁ near −3.5 and a small ε₂.", "From 2.08 eV to 2.97 eV, ε₁ is negative for one polarisation and positive for another, and that is the widest of several such stretches. But to count as hyperbolic it has to be larger in size than ε₂ in both, and no such range is 0.05 eV wide. Within that stretch it comes nearest at 2.20 eV, where ε is 3.9 + 22i across c and −1.7 + 20i along c."]}, "run_times": {"this_property": ["r²SCAN single point with independent-particle optics (10 atoms, 1,024 k-points, 64 empty bands, spin-polarised): 8.1 min on 16 vCPUs (AMD EPYC)."]}}